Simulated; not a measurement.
{"formula": "BaZnIn3", "space_group": "I-4m2", "property": "relaxed structure and formation energy", "method": {"name": "r²SCAN", "program": "dft", "known_error": "On alloys and other crystals with few anions or none in our tests, it missed measured formation enthalpies by 0.05 eV per atom and volumes by 1.5% on average. Its competing phases and elements may have used any of our builds. Put on one zero, their energies agreed within 0.13 meV per atom in nine of ten, but about one magnetic run in fifty ended in another state."}, "notes": ["A learned potential took the relaxation's first steps, and DFT finished it. No distortion of lower symmetry was looked for, except any that an order of spins or orbitals brings, so the crystal may be unstable against one.", "The hull is built from a list of measured and predicted phases of these elements, in the same method. Most of those were relaxed by a learned potential and then loosely by DFT, which in a few left the potential's cell as it was.", "The states at the Fermi level are averaged over about 0.1 eV.", "A label such as In1 counts that element's sites, in the structure's order.", "The formation energy is relative to bcc Ba, hcp Zn and tetragonal In."], "values": {"formation_energy_eV_per_atom": -0.438, "energy_above_hull_meV_per_atom": 41, "cohesive_energy_eV_per_atom": 2.58, "band_gap_eV": 0.0, "states_at_fermi_level_per_eV_per_atom": 0.35, "unenhanced_sommerfeld_coefficient_mJ_per_K2_per_mol_of_atoms": 0.83, "density_g_per_cm3": 6.49, "volume_Å3_per_atom": 28.02, "magnetic_order": "none", "dimensions_of_bonding": 3, "is_polar": false, "nearest_neighbours_Å": {"In–In": 2.88, "Zn–In": 2.88, "Ba–In": 3.71}, "neighbours": {"Ba": "12 In (8 at 3.71 and 4 at 3.85 Å) and 4 Zn at 3.85 Å", "Zn": "8 In (4 at 2.88 and 4 at 3.42 Å) and 4 Ba at 3.85 Å [distorted cuboctahedron]", "In1": "4 In at 2.88 Å, 4 Zn at 3.42 Å and 4 Ba at 3.85 Å [distorted cuboctahedron]", "In2": "2 Zn at 2.88 Å, 3 In at 2.88 Å and 4 Ba at 3.71 Å"}, "lowest_mixture_of_other_formulas": [{"formula": "BaIn4", "space_group": "I4/mmm", "share_of_atoms": 0.577, "formation_energy_eV_per_atom": -0.513, "structure_is_from": "the Materials Project"}, {"formula": "BaZn13", "space_group": "Fm-3c", "share_of_atoms": 0.215, "formation_energy_eV_per_atom": -0.216, "structure_is_from": "the Materials Project"}, {"formula": "BaIn2", "space_group": "Imma", "share_of_atoms": 0.208, "formation_energy_eV_per_atom": -0.655, "structure_is_from": "the Materials Project"}], "energy_above_that_mixture_meV_per_atom": 40}, "structure": {"cell": {"a": 4.83, "c": 12.011}, "sites": [["Ba", "2a", 0, 0, 0], ["Zn", "2c", 0, 0.5, 0.25], ["In", "2d", 0, 0.5, 0.75], ["In", "4e", 0, 0, 0.3802]], "relaxed_in": "r²SCAN", "before_relaxation": {"source": "a calculated one from the Open Quantum Materials Database", "space_group": "I-4m2", "cell": {"a": 4.889, "c": 12.055}, "sites": [["Ba", "2a", 0, 0, 0], ["Zn", "2c", 0, 0.5, 0.25], ["In", "2d", 0, 0.5, 0.75], ["In", "4e", 0, 0, 0.3802]]}}, "notes_on_the_results": {"notes": ["The crystal lies 41 meV per atom above another structure of this formula, one from the Materials Project in space group I4mm. That structure has a formation energy of −0.479 eV per atom and 27.4 Å³ per atom, and is listed with 5 atoms in its primitive cell. On its own mesh of k-points, that structure's gap is zero in r²SCAN.", "The relaxed crystal is itself among the listed phases, one built by analogy with a form of BaMgIn₃.", "No moments survive from a start with parallel spins."]}, "run_times": {"relaxation_and_ground_state": ["The learned potential PET-MAD, first guess at the structure, which DFT may not use (5 atoms): 11 s on 4 vCPUs (AMD EPYC).", "r²SCAN single point, 4 runs (5 atoms): from 7 s (200 k-points, light settings) to 14 s (600 k-points) on 4 vCPUs (Intel Xeon), summing to 42 s.", "r²SCAN relaxation, 2 runs (5 atoms, 4 steps): 14 s (256 k-points) and 20 s (600 k-points) on 4 vCPUs (Intel Xeon).", "r²SCAN single point with band energies (5 atoms, 400 k-points, bands at 153 k-points): 39 s on 4 vCPUs (Intel Xeon).", "Together these used 8.4 vCPU-minutes."]}}